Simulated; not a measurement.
{"formula": "C10H8N4O2", "space_group": "P-1", "property": "band gap", "method": {"name": "HSE06, without phonons or spin–orbit coupling, but for the values that name the coupling", "program": "dft", "known_error": ""}, "notes": ["Coordinates of k are in the reciprocal axes of the conventional cell."], "values": {"band_gap_eV": 2.92, "gap_type": "direct", "valence_top_at": "zone-boundary point k = (0, 0, 0.5)", "conduction_bottom_at": "zone-boundary point k = (0, 0, 0.5)", "least_direct_gap_eV": 2.92, "band_gap_with_spin_orbit_eV": 2.92}, "structure": {"cell": {"a": 6.106, "b": 8.175, "c": 10.03, "alpha": 99.16, "beta": 93.88, "gamma": 106.85}, "sites": [["C", "2i", -0.0121, 0.2817, 0.4668], ["C", "2i", 0.0135, 0.148, 0.6605], ["C", "2i", 0.1203, 0.8131, 0.4397], ["C", "2i", 0.1208, 0.2448, 0.1102], ["C", "2i", 0.1527, 0.4228, 0.1304], ["C", "2i", 0.2269, 0.3316, 0.4753], ["C", "2i", 0.25, 0.2099, 0.6605], ["C", "2i", 0.3116, 0.1857, 0.1209], ["C", "2i", 0.3788, 0.5305, 0.1587], ["C", "2i", 0.4708, 0.692, 0.85], ["H", "2i", 0.0518, 0.8462, 0.9124], ["H", "2i", 0.0115, 0.4773, 0.1233], ["H", "2i", 0.0601, 0.9238, 0.2633], ["H", "2i", 0.1118, 0.6859, 0.6126], ["H", "2i", 0.3066, 0.8545, 0.4451], ["H", "2i", 0.2984, 0.0489, 0.1074], ["H", "2i", 0.3178, 0.4043, 0.4037], ["H", "2i", 0.3193, 0.7347, 0.8424], ["O", "2i", 0.2712, 0.7672, 0.1082], ["O", "2i", 0.353, 0.012, 0.7756], ["N", "2i", 0.3589, 0.2952, 0.5712], ["N", "2i", 0.3937, 0.1678, 0.7623], ["N", "2i", 0.4142, 0.7153, 0.1717], ["N", "2i", 0.4353, 0.521, 0.8334]], "relaxed_in": "r²SCAN+rVV10", "starting_structure": "a measured one from the Crystallography Open Database"}, "ground_state": {"method": "r²SCAN+rVV10", "program": "dft", "energy_above_hull_meV_per_atom": 439, "band_gap_eV": 2.15, "magnetic_order": "none"}, "notes_on_the_results": {"notes": ["Spin–orbit coupling doesn't change the gap in r²SCAN on this structure, and so is taken not to change HSE06's."]}, "run_times": {"this_property": ["HSE06 single point with band energies (48 atoms, 24 k-points, bands at 5 k-points): 30 s on 32 vCPUs (Intel Xeon).", "r²SCAN single point, 2 runs (48 atoms): 5 s (24 k-points) and 27 s (96 k-points) on 16 vCPUs.", "r²SCAN single point with band energies, 3 runs (48 atoms, 24 k-points): from 7 s (bands at 23 k-points) to 31 s (bands at 92 k-points) on 16 vCPUs, summing to 52 s.", "r²SCAN+SOC single point with band energies (48 atoms, 24 k-points, with a search for the band edges over many further k-points): 22 s on 16 vCPUs (Intel Xeon).", "Together these used 44 vCPU-minutes.", "Of these, the runs added for a study of the band edges with spin–orbit coupling (methods run: r²SCAN, r²SCAN+SOC) used 28 vCPU-minutes.", "A calculation may also rest on runs that weren't added for it."]}}